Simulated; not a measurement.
{"formula": "La2ScAg3Sn4", "space_group": "P-4m2", "property": "optical response and colour of a metal", "method": {"name": "r²SCAN", "program": "dft", "known_error": "In our tests on 21 metals, its reflectance near 633 nm missed the measured one by 4 percentage points in the median, but by 19 to 28 in copper, TiN and AuAl₂, and in an earlier test by 38 in VN."}, "notes": ["The spectrum is that of independent particles, without local fields or spin–orbit coupling. The free electrons' damping isn't calculated, but taken as 0.1 eV. The transitions between bands are smeared by 0.1 eV, and their lifetimes, which would smooth peaks and dips, are left out.", "A reflectance is a flat surface's at normal incidence, and the colour is that of its mirror reflection in daylight. They and ε are means over polarisations. The film is free-standing and has that mean ε, and the sunlight is AM1.5G. The sphere is far smaller than the wavelength, and a value for a range is a mean over photon energy. The dip is the lowest clear local minimum from 390 to 750 nm, and its place is only rough.", "r²SCAN puts the filled d bands of Ag too high, so any transitions from them begin too low, in a true metal by some tenths of an eV. r²SCAN misplaces the f levels of La, so the transitions from or to them are unreliable.", "The lowest plasmon is taken as the first energy at which ε₁ rises through zero with an ε₂ under 2, or under 5 if that zero is sharp. The strongest peak of energy loss can lie far higher. Over 8 eV ε₁ often grazes zero, so the plasmon can be many eV wide, and another zero could have counted. Its energy hasn't been tested against measurement."], "structure": {"cell": {"a": 4.607, "c": 11.993}, "sites": [["La", "2g", 0, 0.5, 0.2625], ["Sc", "1a", 0, 0, 0], ["Ag", "1b", 0.5, 0.5, 0], ["Ag", "2g", 0, 0.5, 0.6343], ["Sn", "1c", 0.5, 0.5, 0.5], ["Sn", "1d", 0, 0, 0.5], ["Sn", "2g", 0, 0.5, 0.8565]], "relaxed_in": "r²SCAN", "starting_structure": "a calculated one from the Alexandria database"}, "values": {"unscreened_plasma_energy_of_free_electrons_eV": 2.52, "least_unscreened_plasma_energy_over_polarisations_eV": 0.94, "polarisation_of_plasmon_and_onset": "across c", "lowest_plasmon_eV": 12.18, "interband_onset_eV": null, "reflectance_percent": {"450 nm": 49, "550 nm": 55, "633 nm": 54, "650 nm": 53}, "permittivity_at_633_nm": {"ε1": 3.4, "ε2": 23}, "dip_in_reflectance": {"wavelength_nm": 720, "reflectance_percent": 50}, "interband_ε2": {"0.5 eV": 31, "0.75 eV": 25, "1 eV": 24, "1.25 eV": 27, "1.5 eV": 22, "2 eV": 22, "3 eV": 14, "5 eV": 7.3}, "colour_CIELAB": {"L*": 78, "a*": -3, "b*": 5, "C*": 5}, "sunlight_absorbed_by_an_opaque_piece_percent": 46, "daylight_through_a_10_nm_film_percent": 22, "width_of_hyperbolic_range_eV": 0.21, "absorption_of_a_small_sphere_in_water_um2_per_um3": {"400 to 700 nm": 15, "700 to 1350 nm": 5.4}, "mean_interband_ε2_from_800_to_2500_nm": 25}, "ground_state": {"method": "r²SCAN", "program": "dft", "energy_above_hull_meV_per_atom": 76, "magnetic_order": "none"}, "notes_on_the_results": {"notes": ["The free electrons' plasma energy is 2.52 eV (3.0 across c and 0.9 along c). The plasmon is given for light polarised across c, where the crystal conducts best. That polarisation's ε₁ first rises through zero at 0.97 eV, but with an ε₂ of 23 that is too damped to count as a plasmon. The lowest zero that is sharp, or has little loss, is the plasmon at 12.18 eV.", "For light polarised across c, the ε₂ of the transitions between bands is already over 1 at 0.3 eV, the lowest energy that is looked at, so no onset is given. A clear window, in which it stays under 1 just above the plasmon, is looked for only where the plasmon lies under 5 eV.", "The absorption of a small sphere of it in water has no strong, clear peak between 0.5 and 5 eV, but rises to 74 μm² per μm³ by 5 eV. The sphere's plasmon needs ε₁ near −3.5 and a small ε₂.", "From 0.3 eV, the lowest energy that is looked at, to 0.51 eV the crystal is hyperbolic: ε₁ is negative for one polarisation and positive for another, and in both larger in size than ε₂. The loss matters least at 0.40 eV, where ε is −82 + 69i across c and 31 + 17i along c. Its upper end is set by the negative ε₁, and just beyond it ε is −42 + 42i across c."]}, "run_times": {"this_property": ["r²SCAN single point with independent-particle optics (10 atoms, 256 k-points, 128-point k-mesh for the optics, 175 bands, k·p interpolation between the k-points): 2.5 min on 4 vCPUs (AMD EPYC)."]}}